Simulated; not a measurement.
{"material": "amorphous SiO₂/largely crystalline HfO₂ with an oxide layer of 50% Ga and 50% Tc", "family": "dipole layers between amorphous silica and largely crystalline hafnia", "design": {"dopant": "Ga", "codopant": "Tc", "share": 50}, "added_cations_1e14_per_cm2": {"Ga": 3.63, "Tc": 3.63}, "method": "Learned potentials made this structure. NEP89 quenched the two films, and PET-MAD relaxed them, and then, with every mass set to 25 u, melted the middle of the stack at 5000 K, held it at 3200 K for 4.5 ps, cooled it to 1400 K in 9 ps and then to 100 K, and relaxed it. r²SCAN at 500 eV (PAW, Γ point, dipole correction) then relaxed it for up to 12 steps, towards 0.12 eV/Å. Atoms tagged 0 stayed where the potentials put them, and those tagged 2 moved as one body. The undoped stacks' and crystalline oxides' values were calculated beforehand in the DFT code, with the same PAW files. A threshold shift is the vacuum step of a blank, which is the same stack with a layer of HfO₂, less this stack's. In trials with Tc alone, no chain of bonds joined the silica to the hafnia in 8 of 11 cells. The shift of such a cell is that of two separate faces with the oxide between them, and not of a bonded gate stack.", "check_against_measurements": "This method missed its check: for six elements, differences between mean shifts were 0.32 V off, where 0.25 was allowed and predicting no change gives 0.44. That supports a large change's direction, and not its size. The other quantities are unchecked. No measured shift was compared for Ga. No measured shift was compared for Tc.", "limits": "There is no silicon channel, gate metal or fixed charge, and the layer was put at the interface by hand. The potentials have no explicit long-range electrostatics. PET-MAD's energies favour large dipoles more than r²SCAN's do, so it probably exaggerates differences between layers. The slab's free faces can set its gap. The melt's height is fixed by an assumed volume for each oxide, which the added thickness mostly repeats.", "note": "This is one small glass. Its step scatters from glass to glass by 0.6 to 1.2 V, depending on the layer, so only the mean of many is a prediction. A state's shares are as the DFT code divides it among the atoms, and another division would give other shares.", "zero_of_the_shifts": "The blank only adds HfO₂ to HfO₂, which should shift nothing, yet its vacuum step lies 0.26 ± 0.05 V from that of the stack with no layer, for an unknown cause. So the zero of these shifts is unsure by about that much, and those from the blank were mostly more negative than the measured ones. This layer's mean shift is negative from the blank and positive from the stack with no layer, so the calculation doesn't show which way it moves a threshold.", "threshold_shift_of_all_cells_V": {"mean": -0.066, "standard_error": 0.079, "cells": 108, "mean_from_the_stack_with_no_layer": 0.228}, "left_out_of_the_mean_because": "the gap was under 0.2 eV", "r2SCAN": {"vacuum_step_hafnia_less_silica_eV": -2.129, "slab_gap_eV": 0.032, "highest_filled_state_shares": {"Si": 0.05, "O": 0.95, "Hf": 0.0, "Tc": 0.0, "Ga": 0.0}, "lowest_empty_state_shares": {"Si": 0.0, "O": 0.45, "Hf": 0.01, "Tc": 0.52, "Ga": 0.01}, "threshold_shift_V": 0.968, "largest_force_left_eV_per_angstrom": 0.871, "dopants": {"Ga": {"effective_coordination_number": 4.34, "oxygen_bond_angstrom": 1.877, "share_of_its_oxygens_on_Si": 0.12, "share_of_its_oxygens_on_Hf": 0.75}, "Tc": {"effective_coordination_number": 4.01, "oxygen_bond_angstrom": 1.742, "share_of_its_oxygens_on_Si": 0.12, "share_of_its_oxygens_on_Hf": 0.47}}, "Si_O_Si_bridges": 46, "oxygens_on_one_Si": 5, "O_O_bonds": 0}, "structure_from_the_learned_potentials": {"cell_angstrom": [10.5, 10.5, 31.0], "elements": "Si Si O O Si O Si O Si Si O O O O O O Si O O Si O O Si O O O O O Si O O O O Si O O Si Si O O Si O Si Si O O Si Si O O O O O O Si O O O O O O O Si O O Si O Si Si O O Si O O O O O O Hf O Hf O O O Hf O O O O O O O Hf O O Hf O O O Hf O Hf Hf Hf Hf O Hf O Hf Hf O Hf O O O O O Hf O O Hf Hf O O Hf Hf O O O O O O O O O Hf Hf O O O Hf O Hf Hf O O O O O O O Tc O Tc O O Ga Tc Ga O O O O O O Ga O O O Ga Tc O", "tags": "0101000011100001110111100100111111100110000111000101011000111001111011102221111221112111112212221111212212212112212121122121211112111222112111121111111111111111111111111111", "positions_angstrom": [[4.026, 0.804, 6.245], [9.636, 3.172, 10.786], [7.85, 9.579, 5.399], [8.466, 9.698, 9.984], [6.425, 9.243, 6.156], [7.815, 1.216, 8.612], [9.622, 6.257, 6.074], [5.628, 2.714, 8.892], [4.465, 7.852, 10.824], [2.397, 2.777, 10.736], [1.002, 5.646, 11.831], [0.784, 2.546, 5.554], [5.471, 4.987, 5.605], [0.204, 5.222, 5.373], [9.85, 6.064, 7.692], [5.088, 7.597, 9.336], [7.003, 2.18, 9.633], [1.612, 10.037, 9.64], [6.724, 6.075, 7.666], [6.33, 6.518, 9.206], [10.141, 4.362, 9.633], [3.46, 3.952, 10.293], [0.171, 4.795, 12.916], [9.876, 7.841, 5.727], [8.093, 5.905, 5.564], [3.668, 9.254, 10.953], [2.8, 4.302, 5.493], [1.184, 4.244, 7.566], [7.302, 8.015, 11.654], [6.709, 1.089, 10.839], [1.477, 6.298, 9.333], [2.555, 1.884, 9.408], [9.472, 3.984, 12.223], [4.692, 4.04, 9.216], [5.707, 5.152, 9.828], [3.598, 0.368, 7.778], [8.024, 10.09, 8.522], [1.776, 6.651, 10.894], [5.689, 7.914, 11.895], [4.524, 2.376, 6.089], [1.084, 0.961, 5.857], [5.212, 10.276, 5.772], [9.383, 9.387, 5.968], [8.819, 6.886, 14.136], [9.293, 1.425, 11.273], [3.066, 2.209, 12.134], [1.238, 4.073, 5.954], [2.177, 0.593, 8.567], [4.113, 4.438, 7.746], [1.83, 10.43, 12.403], [6.049, 7.687, 5.758], [3.382, 6.689, 11.161], [2.629, 0.649, 5.376], [7.595, 6.196, 15.073], [8.13, 0.305, 11.182], [6.734, 9.429, 7.758], [9.28, 9.691, 7.574], [1.032, 0.646, 7.445], [8.046, 3.292, 10.135], [0.834, 2.831, 11.023], [1.237, 8.134, 11.293], [10.432, 10.447, 5.275], [4.257, 4.004, 6.188], [9.447, 8.035, 15.073], [4.141, 0.441, 13.674], [2.064, 9.497, 11.088], [7.748, 9.54, 12.17], [0.467, 5.274, 8.586], [2.679, 1.056, 13.188], [8.124, 7.135, 12.731], [9.919, 1.085, 17.346], [6.55, 6.152, 6.071], [5.425, 9.683, 24.913], [7.891, 8.264, 23.57], [2.875, 9.806, 25.026], [4.111, 6.202, 20.862], [0.977, 7.573, 18.629], [0.216, 1.087, 23.096], [4.617, 3.142, 17.594], [10.398, 9.834, 25.069], [9.727, 1.26, 24.716], [4.398, 9.165, 17.452], [0.141, 8.084, 22.927], [2.017, 1.517, 14.616], [9.494, 4.597, 24.583], [4.132, 10.35, 20.576], [1.764, 6.875, 15.685], [6.528, 9.91, 21.31], [6.838, 2.834, 21.185], [0.176, 4.639, 22.911], [2.986, 6.464, 24.954], [7.915, 4.412, 23.399], [2.496, 1.09, 20.718], [0.49, 2.923, 24.863], [8.36, 6.289, 25.044], [6.646, 9.868, 23.343], [10.183, 10.245, 19.777], [6.407, 4.928, 19.715], [5.348, 4.808, 22.909], [2.657, 6.026, 19.465], [5.454, 1.207, 23.107], [7.63, 6.683, 19.883], [4.13, 8.146, 24.464], [1.82, 2.919, 23.337], [10.145, 3.93, 17.759], [2.642, 8.173, 23.05], [1.531, 9.869, 23.42], [6.429, 9.562, 14.414], [4.182, 0.96, 24.717], [5.726, 1.202, 20.71], [7.136, 6.42, 17.668], [9.552, 7.939, 24.621], [0.3, 6.349, 24.925], [6.681, 6.885, 21.566], [2.72, 4.711, 23.109], [6.038, 4.205, 16.376], [5.707, 1.65, 25.725], [4.988, 4.33, 20.929], [1.029, 4.752, 19.022], [8.577, 2.869, 25.425], [6.856, 6.238, 23.526], [0.173, 4.35, 20.838], [7.965, 0.779, 23.995], [0.93, 2.964, 16.593], [4.249, 4.847, 24.618], [1.671, 1.006, 16.924], [5.575, 2.052, 18.872], [5.147, 8.376, 22.799], [4.093, 2.457, 21.098], [3.406, 2.924, 24.787], [1.457, 2.826, 21.311], [8.849, 5.186, 20.575], [2.956, 8.19, 19.889], [5.478, 6.676, 24.9], [2.66, 1.055, 23.195], [1.613, 6.373, 23.356], [0.177, 7.542, 16.574], [9.172, 7.874, 20.292], [5.938, 4.202, 25.405], [9.678, 2.999, 19.621], [4.835, 8.366, 20.831], [6.902, 8.947, 16.664], [0.551, 8.222, 20.589], [6.767, 2.717, 24.485], [8.724, 3.92, 15.702], [1.526, 9.46, 16.875], [3.475, 6.777, 17.8], [6.837, 1.612, 13.505], [1.494, 9.918, 21.376], [3.436, 4.329, 15.931], [3.777, 4.306, 19.045], [9.165, 10.425, 18.424], [3.426, 1.817, 16.861], [7.602, 4.986, 16.432], [1.238, 6.306, 21.135], [5.976, 7.964, 19.166], [3.35, 6.133, 16.051], [5.723, 7.961, 17.247], [2.049, 3.369, 15.148], [9.734, 5.812, 17.09], [1.305, 4.028, 13.724], [9.167, 8.894, 17.644], [5.79, 1.233, 15.967], [7.624, 0.418, 18.922], [7.469, 7.203, 10.195], [7.85, 3.658, 19.886], [8.082, 3.92, 18.009], [5.067, 7.025, 15.861], [1.914, 1.042, 18.877], [2.663, 8.562, 18.054], [5.812, 0.614, 14.376], [9.971, 5.792, 13.998]]}, "structure_after_r2SCAN": {"cell_angstrom": [10.5, 10.5, 31.0], "elements": "Si Si O O Si O Si O Si Si O O O O O O Si O O Si O O Si O O O O O Si O O O O Si O O Si Si O O Si O Si Si O O Si Si O O O O O O Si O O O O O O O Si O O Si O Si Si O O Si O O O O O O Hf O Hf O O O Hf O O O O O O O Hf O O Hf O O O Hf O Hf Hf Hf Hf O Hf O Hf Hf O Hf O O O O O Hf O O Hf Hf O O Hf Hf O O O O O O O O O Hf Hf O O O Hf O Hf Hf O O O O O O O Tc O Tc O O Ga Tc Ga O O O O O O Ga O O O Ga Tc O", "tags": "0101000011100001110111100100111111100110000111000101011000111001111011102221111221112111112212221111212212212112212121122121211112111222112111121111111111111111111111111111", "positions_angstrom": [[4.026, 0.804, 6.245], [9.612, 3.137, 10.8], [7.85, 9.579, 5.399], [8.459, 9.69, 9.984], [6.425, 9.243, 6.156], [7.815, 1.216, 8.612], [9.622, 6.257, 6.074], [5.628, 2.714, 8.892], [4.43, 7.795, 10.816], [2.395, 2.764, 10.749], [1.017, 5.62, 11.969], [0.784, 2.546, 5.554], [5.471, 4.987, 5.605], [0.204, 5.222, 5.373], [9.85, 6.064, 7.692], [5.056, 7.545, 9.335], [6.991, 2.164, 9.629], [1.593, 10.023, 9.624], [6.724, 6.075, 7.666], [6.316, 6.492, 9.2], [10.139, 4.328, 9.637], [3.469, 3.926, 10.316], [0.108, 4.739, 12.968], [9.876, 7.841, 5.727], [8.093, 5.905, 5.564], [3.631, 9.192, 10.903], [2.8, 4.302, 5.493], [1.184, 4.244, 7.566], [7.234, 7.98, 11.67], [6.708, 1.082, 10.858], [1.473, 6.234, 9.401], [2.536, 1.874, 9.429], [9.426, 3.96, 12.22], [4.685, 4.029, 9.211], [5.705, 5.13, 9.836], [3.598, 0.368, 7.778], [8.024, 10.09, 8.522], [1.752, 6.596, 10.958], [5.627, 7.889, 11.906], [4.524, 2.376, 6.089], [1.084, 0.961, 5.857], [5.212, 10.276, 5.772], [9.383, 9.387, 5.968], [8.652, 6.754, 14.181], [9.273, 1.399, 11.313], [3.03, 2.166, 12.157], [1.238, 4.073, 5.954], [2.177, 0.593, 8.567], [4.113, 4.438, 7.746], [1.834, 10.341, 12.382], [6.049, 7.687, 5.758], [3.357, 6.643, 11.214], [2.629, 0.649, 5.376], [7.451, 5.979, 15.12], [8.115, 0.268, 11.184], [6.734, 9.429, 7.758], [9.28, 9.691, 7.574], [1.032, 0.646, 7.445], [8.041, 3.268, 10.142], [0.828, 2.85, 11.05], [1.199, 8.087, 11.283], [10.432, 10.447, 5.275], [4.257, 4.004, 6.188], [9.223, 7.882, 15.17], [4.192, 0.391, 13.638], [2.036, 9.436, 11.043], [7.707, 9.498, 12.174], [0.467, 5.274, 8.586], [2.673, 0.962, 13.163], [7.958, 7.078, 12.803], [9.547, 0.706, 17.435], [6.55, 6.152, 6.071], [4.946, 9.257, 24.989], [7.412, 7.838, 23.646], [2.396, 9.381, 25.102], [3.726, 5.794, 20.922], [0.58, 7.161, 18.684], [-0.263, 0.669, 23.172], [4.323, 2.814, 17.64], [9.919, 9.409, 25.145], [9.248, 0.834, 24.792], [4.071, 8.772, 17.612], [-0.333, 7.648, 22.999], [1.98, 1.304, 14.596], [9.015, 4.172, 24.66], [3.709, 9.975, 20.597], [1.468, 6.527, 15.8], [6.076, 9.51, 21.388], [6.422, 2.468, 21.261], [-0.304, 4.222, 22.977], [2.507, 6.038, 25.03], [7.436, 3.986, 23.476], [2.067, 0.686, 20.828], [0.011, 2.497, 24.939], [7.88, 5.864, 25.12], [6.167, 9.442, 23.419], [9.734, 9.804, 19.852], [6.011, 4.507, 19.659], [4.874, 4.372, 22.977], [2.284, 5.612, 19.538], [4.975, 0.782, 23.184], [7.189, 6.301, 19.921], [3.651, 7.72, 24.541], [1.341, 2.493, 23.413], [9.856, 3.529, 17.835], [2.164, 7.748, 23.126], [1.052, 9.444, 23.496], [6.85, 10.382, 14.543], [3.703, 0.534, 24.793], [5.3, 0.812, 20.77], [6.762, 6.322, 17.708], [9.073, 7.513, 24.697], [-0.18, 5.924, 25.001], [6.266, 6.429, 21.619], [2.241, 4.286, 23.186], [5.74, 4.207, 16.51], [5.228, 1.224, 25.801], [4.614, 3.919, 20.96], [0.646, 4.339, 19.095], [8.098, 2.444, 25.501], [6.377, 5.812, 23.603], [-0.265, 3.963, 20.919], [7.486, 0.354, 24.071], [0.579, 2.569, 16.596], [3.77, 4.421, 24.695], [1.344, 0.642, 17.068], [5.301, 1.765, 18.951], [4.701, 7.926, 22.876], [3.681, 2.062, 21.139], [2.927, 2.498, 24.864], [0.99, 2.411, 21.382], [8.416, 4.769, 20.604], [2.532, 7.783, 19.989], [4.999, 6.25, 24.977], [2.181, 0.63, 23.272], [1.134, 5.948, 23.432], [-0.121, 7.194, 16.637], [8.778, 7.426, 20.311], [5.459, 3.777, 25.481], [9.235, 2.602, 19.617], [4.424, 7.985, 20.897], [6.454, 8.732, 16.546], [0.138, 7.802, 20.652], [6.288, 2.291, 24.562], [8.176, 3.466, 15.45], [1.22, 9.092, 16.989], [3.107, 6.377, 17.891], [6.303, 2.314, 13.397], [1.053, 9.505, 21.452], [3.125, 3.966, 16.081], [3.395, 3.904, 19.132], [8.765, 10.032, 18.476], [3.095, 1.425, 17.116], [7.399, 4.659, 16.35], [0.809, 5.871, 21.196], [5.605, 7.663, 19.272], [3.053, 5.777, 16.121], [5.444, 7.649, 17.27], [1.77, 3.05, 15.209], [9.401, 5.37, 16.997], [1.15, 3.923, 13.849], [8.779, 8.516, 17.682], [5.365, 1.727, 15.912], [7.208, 0.002, 18.953], [7.436, 7.181, 10.221], [7.429, 3.252, 19.902], [7.792, 3.735, 17.968], [4.716, 6.721, 15.928], [1.419, 0.669, 19.001], [2.337, 8.163, 18.155], [5.706, 1.071, 14.355], [9.83, 5.7, 14.03]]}, "run_times": ["melt and quench of 2 cells with the learned potential PET-MAD, 64 runs (172 atoms): 3,094 to 6,171 s each on 4 vCPUs (AMD EPYC, Intel Xeon).", "r²SCAN relaxation, 128 runs (172 atoms): 133 to 1,219 s each on 16 vCPUs (AMD EPYC, Intel Xeon).", "HSE06 single point, 4 runs (172 atoms): 680 to 1,584 s each on 16 vCPUs (AMD EPYC, Intel Xeon)."]}